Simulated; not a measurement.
{"formula": "Ag5(PO4)Te", "space_group": "P4/nmm", "property": "large polarons", "method": {"name": "r²SCAN, by Fröhlich's model and Feynman's solution of it, from the band masses, the Born charges and the vibrations at Γ", "program": "dft", "known_error": "In our tests on six simple semiconductors and halides, the electrons' coupling lay within 20% of the value that follows from measurements in five (listed by Devreese, arXiv:cond-mat/0004497) and was half of it in CuCl (whose measured phonon we took from memory), and holes, edges of d or f bands and compounds of Pb, Bi or Po weren't tested."}, "notes": ["Spin–orbit coupling is left out. Where an edge is made of the levels of Te, other than s levels, it can change that carrier's mass severalfold, and the other values change with the mass.", "Masses are in electron masses, at the polar phonons' energy from each band edge, and α is the Fröhlich coupling. The model leaves out short-range forces, which can trap a carrier whatever its α.", "The remaining notes are on the crystal's structure and ground state.", "r²SCAN puts Cu's and Ag's filled d levels too high, so such a compound's gap is typically 0.8 to 1.5 eV too narrow, and can close."], "caution": "Some of these results are doubtful; see the notes after them.", "structure": {"origin_choice": 2, "cell": {"a": 6.986, "c": 7.387}, "sites": [["Ag", "2c", 0.25, 0.25, 0.0347], ["Ag", "8j", 0.0283, 0.0283, 0.2982], ["P", "2a", 0.75, 0.25, 0], ["O", "8i", 0.25, 0.5673, 0.8807], ["Te", "2c", 0.25, 0.25, 0.5112]], "relaxed_in": "r²SCAN", "starting_structure": "a calculated one from the Materials Project"}, "values": {"electron_frohlich_coupling": 1.05, "electron_polaron_binding_meV": 26, "electron_polaron_mass_m_e": 0.34, "hole_frohlich_coupling": 1.67, "hole_polaron_binding_meV": 41, "hole_polaron_mass_m_e": 0.77, "mean_longitudinal_polar_phonon_meV": 24}, "ground_state": {"method": "r²SCAN", "program": "dft", "energy_above_hull_meV_per_atom": 0, "magnetic_order": "none"}, "notes_on_the_results": {"notes": ["ε∞ is 6.62 and ε₀ is 13.4, and 1/ε∞ − 1/ε₀, as a mean over directions, is 0.0766. The longitudinal polar modes that screen most lie between 8 and 120 meV. One mean stands for them only roughly.", "Electrons, at Γ: the conductivity mass is 0.28, and α uses ⟨√m⟩² = 0.28. Summed over the polar modes, α is 1.05, and with a mean phonon of 24 meV the length √(ħ/2mω) is 23.8 Å. The polaron is bound by 25.5 meV, and its mass is 0.34.", "Holes, at M: the conductivity mass is 0.53, and α uses ⟨√m⟩² = 0.70, over 2 bands. Summed over the polar modes, α is 1.67, and with a mean phonon of 24 meV the length √(ħ/2mω) is 15.0 Å. The polaron is bound by 41.3 meV, and its mass is 0.77. With the band's anisotropy, the coupling is taken to add to the polaron's mass as α = 1.97 would in a round band. The bands' mixing, which is left out, would make the polaron heavier. By direction and band, the masses run from about 0.20 to 2.5 or more, so one mass stands for them only roughly.", "With so narrow a calculated gap, ε∞ and a light band's mass can be far off, and the polarons' values with them."]}, "run_times": {"this_property": ["r²SCAN DFPT Γ-point phonons, permittivity and Born charges with their ground state (22 atoms, 5×5×5 k-mesh, 8×8×8 k-mesh for the density and further k-points of its own for the field's response): 7.9 min on 16 vCPUs (AMD EPYC).", "r²SCAN single point with band energies, 2 runs (22 atoms, 108 k-points, bands at 49 k-points): 14 to 16 s each on 16 vCPUs (AMD EPYC).", "Together these used 2.2 vCPU-hours."]}}